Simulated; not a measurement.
{"formula": "NaLi2AsS4", "space_group": "I-42m", "property": "electric field gradients and quadrupole couplings", "method": {"name": "r²SCAN", "program": "dft", "known_error": "In our tests on 74 crystals, 83 quadrupole couplings of various elements lay typically 10% from the measured ones, and within 25% four times in five, though small ones can be far off."}, "notes": ["The gradients are for atoms at rest. Vzz is the tensor's principal value of largest size. A coupling is the size of eQVzz/h, for the isotope's tabulated quadrupole moment Q (Stone, IAEA, INDC(NDS)-0833, 2021).", "The remaining notes are on the crystal's structure and ground state.", "The gap in r²SCAN is typically 20 to 30% too narrow, by our tests."], "structure": {"cell": {"a": 6.32, "c": 8.416}, "sites": [["Na", "2a", 0, 0, 0], ["Li", "4d", 0, 0.5, 0.25], ["As", "2b", 0, 0, 0.5], ["S", "8i", 0.201, 0.201, 0.3546]], "relaxed_in": "r²SCAN", "starting_structure": "a calculated one from the Alexandria database"}, "values": {"sites": {"Na": {"Vzz_1e21_V_per_m2": 0.58, "asymmetry": 0.0, "isotope": "23Na", "quadrupole_coupling_size_MHz": 1.46, "highest_NQR_line_MHz": 0.731}, "Li": {"Vzz_1e21_V_per_m2": 0.123, "asymmetry": 0.0, "isotope": "7Li", "quadrupole_coupling_size_MHz": 0.119, "highest_NQR_line_MHz": 0.06}, "As": {"Vzz_1e21_V_per_m2": 0.36, "asymmetry": 0.0, "Vzz_axis": "along c", "isotope": "75As", "quadrupole_coupling_size_MHz": 2.69, "highest_NQR_line_MHz": 1.34}, "S": {"Vzz_1e21_V_per_m2": 22.2, "asymmetry": 0.01, "isotope": "33S", "quadrupole_coupling_size_MHz": 37.2, "highest_NQR_line_MHz": 18.6}}}, "ground_state": {"method": "r²SCAN", "program": "dft", "energy_above_hull_meV_per_atom": 0, "magnetic_order": "none"}, "notes_on_the_results": {"notes": ["By Löwdin's projections, As's p orbital along the axis of Vzz holds 0.91 electrons, and the two across it 0.91 each on average. These counts move charge from anions to cations, so they compare only between sites with like neighbours, and to about 0.03 electron. In our tests an imbalance of under 0.2 electron followed the gradient poorly."]}, "run_times": {"this_property": ["r²SCAN single point with electric field gradients (8 atoms, 6×6×6 k-mesh): 11 s on 4 vCPUs (Intel Xeon).", "r²SCAN single point (8 atoms, 6×6×6 k-mesh): 12 s on 4 vCPUs (Intel Xeon).", "Together these used 92 vCPU-seconds."]}}